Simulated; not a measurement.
{"formula": "V8Cr2Mn", "space_group": "C2/m", "property": "altermagnetism and spin splitting", "method": {"name": "r²SCAN", "program": "dft", "known_error": "Its classing of a given order agreed with a second analysis for all 137 antiferromagnets in our tests, so it is as sure as the calculated order and structure."}, "notes": ["The remaining notes are on the crystal's structure and ground state.", "r²SCAN puts the magnetic metals Cr, Fe and Co too low in energy beside many of their compounds, so one that has been made can seem unstable, most of all where that element is among its competing phases.", "r²SCAN can give a metal moments that are too large, or that the real one lacks, and can choose the wrong order."], "structure": {"cell": {"a": 13.691, "b": 4.17, "c": 4.865, "beta": 90.36}, "sites": [["V", "4i", 0.0894, 0, 0.4429], ["V", "4i", 0.1801, 0, 0.9119], ["V", "4i", 0.3626, 0, 0.8091], ["V", "4i", 0.4544, 0, 0.2637], ["Cr", "4i", 0.273, 0, 0.3681], ["Mn", "2a", 0, 0, 0]], "relaxed_in": "r²SCAN", "starting_structure": "a calculated one from the Alexandria database"}, "values": {"is_altermagnet": false, "largest_spin_moment_within_a_sphere_μB": 1.17}, "ground_state": {"method": "r²SCAN", "program": "dft", "energy_above_hull_meV_per_atom": 35, "magnetic_order": "antiferromagnetic"}, "notes_on_the_results": {"notes": ["In the calculated order, spins are opposed in all of the Cr–V3 pairs at 2.46 Å and in all of the Cr–Cr pairs at 2.53 Å. An element's sites are numbered as they come in the structure. The real crystal's pattern can be another.", "It isn't an altermagnet, since a translation takes one spin's atoms to the other's, which makes the two spins' bands the same at every k-point. None of the orders that were searched is one.", "The remaining notes are on the crystal's structure and ground state.", "Another structure of this formula, one from Alexandria in space group C2/m too but with its atoms arranged differently, lies 19 meV per atom below the crystal."]}}